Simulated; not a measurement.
{"formula": "BaMg2Pd2Ga2", "space_group": "R-3m", "property": "optical response and colour of a metal", "method": {"name": "r²SCAN", "program": "dft", "known_error": "In our tests on 21 metals, its reflectance near 633 nm missed the measured one by 4 percentage points in the median, but by 19 to 28 in copper, TiN and AuAl₂, and in an earlier test by 38 in VN."}, "notes": ["The spectrum is that of independent particles, without local fields or spin–orbit coupling. The free electrons' damping isn't calculated, but taken as 0.1 eV. The transitions between bands are smeared by 0.1 eV, and their lifetimes, which would smooth peaks and dips, are left out.", "A reflectance is a flat surface's at normal incidence, and the colour is that of its mirror reflection in daylight. They and ε are means over polarisations. The film is free-standing and has that mean ε, and the sunlight is AM1.5G. The sphere is far smaller than the wavelength, and a value for a range is a mean over photon energy. The dip is the lowest clear local minimum from 390 to 750 nm, and its place is only rough.", "These are the figures of the magnetic order that is given, and can change much with that order. The plasma energy and colour can be far off if the moments are false.", "The lowest plasmon is taken as the first energy at which ε₁ rises through zero with an ε₂ under 2, or under 5 if that zero is sharp. The strongest peak of energy loss can lie far higher. Over 8 eV ε₁ often grazes zero, so the plasmon can be many eV wide, and another zero could have counted. Its energy hasn't been tested against measurement."], "caution": "The crystal's structure or ground state is in some doubt; see the notes after the results.", "values": {"unscreened_plasma_energy_of_free_electrons_eV": 4.84, "least_unscreened_plasma_energy_over_polarisations_eV": 2.94, "polarisation_of_plasmon_and_onset": "across c", "lowest_plasmon_eV": 11.23, "interband_onset_eV": null, "reflectance_percent": {"450 nm": 36, "550 nm": 60, "633 nm": 65, "650 nm": 65}, "permittivity_at_633_nm": {"ε1": -6.7, "ε2": 7.4}, "dip_in_reflectance": {"wavelength_nm": 420, "reflectance_percent": 33}, "interband_ε2": {"0.5 eV": 80, "0.75 eV": 37, "1 eV": 25, "1.25 eV": 22, "1.5 eV": 10, "2 eV": 7.0, "3 eV": 6.3, "5 eV": 4.6}, "plasmonic_quality_−ε1/ε2_at_633_nm": 0.9, "colour_CIELAB": {"L*": 81, "a*": -2, "b*": 23, "C*": 23}, "sunlight_absorbed_by_an_opaque_piece_percent": 36, "daylight_through_a_10_nm_film_percent": 49, "width_of_hyperbolic_range_eV": 0.0, "absorption_of_a_small_sphere_in_water_um2_per_um3": {"400 to 700 nm": 33, "700 to 1350 nm": 5.3}, "mean_interband_ε2_from_800_to_2500_nm": 31}, "structure": {"cell": {"a": 4.43, "c": 26.748}, "sites": [["Ba", "3a", 0, 0, 0], ["Mg", "6c", 0, 0, 0.1388], ["Pd", "6c", 0, 0, 0.4442], ["Ga", "6c", 0, 0, 0.2455]], "relaxed_in": "r²SCAN", "starting_structure": "a calculated one from the Alexandria database"}, "ground_state": {"method": "r²SCAN", "program": "dft", "energy_above_hull_meV_per_atom": 105, "magnetic_order": "ferromagnetic", "kind_of_order_is_decided_in_this_method": false}, "notes_on_the_results": {"notes": ["The free electrons' plasma energy is 4.84 eV (5.5 across c and 2.9 along c). The plasmon is given for light polarised across c, where the crystal conducts best. That polarisation's ε₁ first rises through zero at 2.85 eV, but with an ε₂ of 5.8 that is too damped to count as a plasmon. The lowest zero that is sharp, or has little loss, is the plasmon at 11.23 eV.", "Up to 8 eV, the mean ε₂ of the transitions between bands has a local peak of 8.7 at 4.0 eV. For light polarised across c, the ε₂ of the transitions between bands is already over 1 at 0.3 eV, the lowest energy that is looked at, so no onset is given. A clear window, in which it stays under 1 just above the plasmon, is looked for only where the plasmon lies under 5 eV.", "At 633 nm, by axis, ε is −11 + 6.0i across c and 2.0 + 10i along c. Depending on the polarisation, it reflects 77% across c and 40% along c, a contrast of 38 points by the unrounded values.", "Between 0.5 and 5 eV, a small sphere of it in water absorbs with its most prominent peak at 2.46 eV, where its cross-section for each volume is 49 μm² per μm³ and ε is −3.3 + 4.4i for the polarisation that absorbs most. By 5 eV that cross-section has risen further, to 115. The sphere's plasmon needs ε₁ near −3.5 and a small ε₂.", "From 3.09 eV to 4.53 eV, ε₁ is negative for one polarisation and positive for another, and that is the widest of several such stretches. But to count as hyperbolic it has to be larger in size than ε₂ in both, and no such range is 0.05 eV wide. Within that stretch it comes nearest at 4.32 eV, where ε is −2.2 + 6.8i across c and 2.1 + 9.6i along c.", "The remaining notes are on the crystal's structure and ground state.", "The magnetic order is undecided, since no order with opposed spins was tried. DFT often gives a metal weak moments that the real one lacks, so this one's may not be real."]}, "run_times": {"this_property": ["r²SCAN single point with independent-particle optics (7 atoms, 722 k-points, 361-point k-mesh for the optics, 107 bands, k·p interpolation between the k-points, spin-polarised): 70 s on 16 vCPUs (Intel Xeon)."]}}